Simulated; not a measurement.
{"formula": "La2Pd5Cu2Ag", "space_group": "P4/mbm", "property": "electric field gradients and quadrupole couplings", "method": {"name": "r²SCAN", "program": "our DFT code", "known_error": "In our tests on 74 crystals, 83 quadrupole couplings of various elements lay typically 10% from the measured ones, and within 25% four times in five, though small ones can be far off."}, "notes": ["The gradients are for atoms at rest. Vzz is the tensor's principal value of largest size. A coupling is the size of eQVzz/h, for the isotope's tabulated quadrupole moment Q (Stone, IAEA, INDC(NDS)-0833, 2021). A site's number counts its element's sites in the structure's order."], "caution": "Some of these results are doubtful; see the notes after them.", "values": {"sites": {"La": {"Vzz_1e21_V_per_m2": 2.76, "asymmetry": 0.32, "isotope": "139La", "quadrupole_coupling_size_MHz": 13.7, "highest_NQR_line_MHz": 2.91}, "Pd1": {"Vzz_1e21_V_per_m2": -12.7, "asymmetry": 0.46, "isotope": "105Pd", "quadrupole_coupling_size_MHz": 203, "highest_NQR_line_MHz": 58.7}, "Pd2": {"Vzz_1e21_V_per_m2": -11.2, "asymmetry": 0.34, "isotope": "105Pd", "quadrupole_coupling_size_MHz": 179, "highest_NQR_line_MHz": 52.7}, "Cu": {"Vzz_1e21_V_per_m2": -8.05, "asymmetry": 0.35, "Vzz_axis": "along c", "isotope": "63Cu", "quadrupole_coupling_size_MHz": 42.8, "highest_NQR_line_MHz": 21.8}, "Ag": {"Vzz_1e21_V_per_m2": -7.23, "asymmetry": 0.0}}}, "structure": {"cell": {"a": 9.499, "c": 3.969}, "sites": [["La", "4g", 0.1812, 0.6812, 0], ["Pd", "2c", 0, 0.5, 0.5], ["Pd", "8j", 0.0652, 0.2082, 0.5], ["Cu", "4g", 0.3834, 0.8834, 0], ["Ag", "2a", 0, 0, 0]], "relaxed_in": "r²SCAN", "starting_structure": "a calculated one from the Alexandria database"}, "ground_state": {"method": "r²SCAN", "program": "our DFT code", "energy_above_hull_meV_per_atom": 41, "magnetic_order": "none"}, "notes_on_the_results": {"notes": ["By Löwdin's projections, Cu's d orbitals hold 9.71 electrons, and dxy + dx²−y² − (dxz + dyz)/2 − dz² is −0.02, with z along the axis of Vzz. These counts move charge from anions to cations, so they compare only between sites with like neighbours, and to about 0.03 electron. A positive imbalance makes Vzz more positive, but uneven p orbitals, which aren't counted, often outweigh it.", "The gradient at Pd1 and Pd2 is what is left of large parts that cancel. In our repeats of gradients over 0.3 × 10²¹ V/m² that passed our other checks, our DFT code's and VASP's sizes differed by over a quarter at 3 of 36 sites of Pd and 12 of 55 of Pt.", "At La, Pd1, Pd2 and Ag, a coarser mesh of k-points may change the gradient by up to a quarter, or by 0.04 × 10²¹ V/m² where it is small."]}, "run_times": {"this_property": ["Our DFT code, r²SCAN single point with electric field gradients, 2 runs (20 atoms): 37 s (252 k-points) and 58 s (512 k-points) on 16 vCPUs (Intel Xeon).", "Our DFT code, r²SCAN single point (20 atoms, 252 k-points): 50 s on 16 vCPUs (Intel Xeon).", "Together these used 39 vCPU-minutes."]}}